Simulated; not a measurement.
{"material": "amorphous Hf₃₀Al₂₉Ti₂₂Nb₁₉ oxide", "family": "amorphous high-κ oxides", "design": {"base": "Al", "second": "Hf", "second_percent": 30, "third": "Ti", "third_percent": 22, "fourth": "Nb", "fourth_percent": 19, "nitrogen": 0}, "nominal_atomic_percent": {"Al": 9.83, "Hf": 10.17, "Nb": 6.44, "O": 66.1, "Ti": 7.46}, "method": "One cell of this glass, which learned potentials quenched from the melt and DFT then relaxed. One cell's values scatter about the glass's. Springs kept the hot anions from pairing. So fast a quench leaves more disorder than a real glass has, and the composition may really crystallise or unmix. VASP then calculated the cells in r²SCAN+rVV10 at one k-point, without spin. A cell counts as relaxed if no force is over 0.15 eV/Å. A learned potential proposes how the ions follow a strain or a field, and directions in which it slides are pinned. That can leave one cell's modulus a fifth too high. The moduli are Voigt's averages, an upper bound. Neighbours are counted within 1.32 times the cation's usual distance to its three nearest anions, and their means are over the cations. The mean bond length averages each kind of bond's median. The formation energy is from the elements' crystals and molecules, whose runs had their own cutoff and k-meshes, with no correction. The electrons' responses are plain r²SCAN's. The spectrum is of independent electrons on a finer mesh, with the empty bands raised by HSE06's shift. Tauc's line is fitted where α is 30,000 to 200,000 per cm, and no gap is given where it ends well below the cells' lowest transitions. The index is at 633 nm, from ε∞ in a finite field, with that spectrum's dispersion.", "check_against_measurements": {"summary": "Against measurements on dense films and bulk glasses of oxides and oxynitrides, this method's mean error, and its root-mean-square error in a change, were: density 1% low and 5% (45 cases); Young's modulus 18% low and 21% (29 cases); index 1% high and 3% (34 cases); dielectric constant κ 3% low and 37% (76 cases); Tauc gap 13% low and 23% (31 cases, and 1 with no value). Over amorphous materials of all sorts, they were 1% high and 2% for 50 bond lengths, and 1% high and 13% for 53 coordination numbers. No formation energy or thermal conductivity was compared.", "properties": {"density": {"bar": "met", "least_change_taken_as_resolved": "12%"}, "Young's modulus": {"bar": "missed, with an error in a change of 21% (23% among films), against a bar of 11% and 64% for predicting no change", "least_change_taken_as_resolved": "26%"}, "refractive index": {"bar": "missed, with an error in a change of 4.1% among films, against a bar of 3.5% and 19% for predicting no change", "least_change_taken_as_resolved": "7%"}, "dielectric constant κ": {"bar": "missed, with an error in a change of 37% (45% among films), against a bar of 15% and 90% for predicting no change", "least_change_taken_as_resolved": "57%"}, "Tauc gap": {"bar": "missed, with an error in a change of 23%, against a bar of 9% and 39% for predicting no change", "least_change_taken_as_resolved": "26%"}, "mean bond length": {"bar": "missed, with an error in a change of 2.7% among films, against a bar of 2% and 22% for predicting no change", "least_change_taken_as_resolved": "4%"}, "mean coordination number": {"bar": "missed, with an error in a change of 13% (15% among films), against a bar of 10% and 69% for predicting no change", "least_change_taken_as_resolved": "17%"}}}, "atoms_in_the_cell": {"Al": 9, "Hf": 10, "Nb": 7, "O": 65, "Ti": 7}, "density_g_per_cm3": 5.705, "youngs_modulus_gpa": 127.623, "mean_coordination": 5.606, "mean_bond_length_angstrom": 1.978, "formation_energy_ev_per_atom": -3.299, "bulk_modulus_gpa": 108.068, "shear_modulus_gpa": 48.966, "failures": [], "structure_from_the_learned_potential": {"cubic_cell_side_angstrom": 10.591, "positions_angstrom": {"Al": [[9.25, 0.831, 1.986], [6.332, 4.188, 6.093], [7.305, 6.713, 7.851], [7.789, 1.619, 6.668], [7.967, 3.571, 1.136], [9.022, 8.533, 10.273], [5.949, 2.546, 3.453], [7.326, 6.568, 0.098], [0.148, 0.025, 6.646]], "Hf": [[3.742, 2.02, 0.768], [1.467, 3.025, 6.032], [8.593, 0.8, 9.448], [4.323, 1.158, 5.765], [8.541, 6.281, 2.729], [2.509, 6.446, 6.586], [3.381, 4.03, 3.773], [4.516, 7.135, 9.297], [9.248, 3.35, 4.193], [7.504, 9.138, 4.022]], "Nb": [[6.045, 9.72, 0.185], [9.637, 5.695, 6.474], [4.46, 9.905, 3.237], [6.818, 3.853, 9.073], [0.954, 0.12, 10.057], [1.639, 0.88, 3.478], [2.881, 6.688, 2.04]], "O": [[0.646, 6.532, 5.699], [8.577, 7.152, 6.661], [7.617, 4.961, 7.293], [2.871, 2.184, 4.493], [1.907, 2.22, 1.892], [9.543, 4.333, 2.217], [10.109, 3.636, 6.124], [5.874, 7.798, 7.723], [4.253, 10.161, 7.133], [4.311, 5.788, 3.214], [5.289, 0.801, 0.411], [1.538, 3.696, 8.037], [6.096, 9.607, 2.185], [0.777, 1.177, 5.381], [8.386, 0.093, 3.281], [3.756, 3.44, 9.944], [7.99, 9.883, 0.352], [7.523, 3.029, 2.887], [0.687, 4.102, 0.205], [10.589, 0.096, 1.067], [5.199, 3.353, 4.881], [3.233, 2.234, 7.037], [5.469, 8.908, 4.71], [10.28, 5.413, 8.181], [1.432, 10.572, 7.886], [2.931, 7.922, 7.986], [2.814, 4.604, 5.714], [1.777, 9.115, 10.029], [0.268, 9.092, 5.828], [3.208, 0.314, 2.192], [8.843, 7.408, 1.05], [4.582, 3.005, 2.391], [3.46, 7.308, 5.22], [2.633, 0.989, 9.986], [6.194, 0.92, 6.494], [8.651, 4.13, 9.895], [0.904, 9.812, 3.404], [4.427, 9.227, 9.67], [10.317, 1.925, 2.978], [8.19, 7.334, 9.286], [5.462, 0.912, 3.916], [9.199, 0.711, 7.131], [5.449, 3.641, 7.641], [3.885, 8.195, 2.62], [7.663, 2.929, 5.51], [8.882, 5.3, 4.534], [9.845, 9.736, 9.271], [7.615, 2.229, 8.342], [3.216, 6.725, 0.235], [6.89, 7.188, 3.424], [10.381, 1.857, 9.332], [6.38, 3.253, 0.118], [7.357, 5.33, 1.361], [5.961, 7.732, 0.235], [9.295, 8.0, 3.787], [8.515, 1.836, 0.714], [5.833, 5.832, 5.581], [6.849, 10.196, 8.823], [3.647, 5.586, 8.129], [6.236, 5.769, 9.345], [7.554, 9.426, 6.001], [3.162, 10.386, 4.656], [0.973, 3.825, 4.003], [2.357, 4.769, 2.116], [1.27, 7.182, 2.804]], "Ti": [[0.413, 8.21, 4.324], [6.197, 9.625, 7.159], [2.996, 9.672, 8.436], [10.524, 3.782, 9.262], [0.775, 3.698, 2.056], [3.479, 3.718, 8.243], [5.174, 6.976, 4.44]]}}, "structure_relaxed_by_dft": {"cubic_cell_side_angstrom": 10.566, "positions_angstrom": {"Al": [[9.21, 0.803, 1.954], [6.332, 4.157, 6.09], [7.278, 6.694, 7.829], [7.776, 1.597, 6.669], [7.949, 3.569, 1.138], [9.01, 8.51, 10.245], [5.964, 2.49, 3.448], [7.312, 6.544, 0.1], [0.155, 0.025, 6.63]], "Hf": [[3.741, 2.008, 0.755], [1.446, 3.043, 6.001], [8.592, 0.801, 9.428], [4.309, 1.172, 5.763], [8.536, 6.261, 2.723], [2.501, 6.45, 6.557], [3.456, 4.022, 3.771], [4.502, 7.121, 9.273], [9.235, 3.325, 4.185], [7.475, 9.121, 4.012]], "Nb": [[6.047, 9.682, 0.22], [9.605, 5.685, 6.452], [4.406, 9.867, 3.27], [6.79, 3.835, 9.058], [0.97, 0.112, 10.029], [1.596, 0.905, 3.441], [2.862, 6.659, 2.02]], "O": [[0.644, 6.522, 5.666], [8.524, 7.134, 6.617], [7.6, 4.938, 7.286], [2.846, 2.19, 4.455], [1.873, 2.212, 1.814], [9.511, 4.314, 2.197], [10.061, 3.639, 6.144], [5.849, 7.774, 7.694], [4.248, 10.142, 7.118], [4.328, 5.794, 3.166], [5.288, 0.793, 0.413], [1.53, 3.738, 8.007], [6.076, 9.576, 2.197], [0.751, 1.186, 5.367], [8.372, 0.098, 3.284], [3.758, 3.454, 9.924], [8.005, 9.871, 0.381], [7.523, 3.004, 2.884], [0.699, 4.155, 0.199], [0.004, 0.096, 1.06], [5.203, 3.31, 4.874], [3.196, 2.253, 7.004], [5.451, 8.866, 4.707], [10.24, 5.435, 8.166], [1.428, 10.548, 7.875], [2.924, 7.917, 7.955], [2.801, 4.611, 5.661], [1.794, 9.083, 10.031], [0.258, 9.069, 5.809], [3.207, 0.352, 2.202], [8.838, 7.383, 1.043], [4.6, 2.964, 2.387], [3.444, 7.298, 5.174], [2.681, 0.958, 9.922], [6.17, 0.932, 6.513], [8.621, 4.146, 9.886], [0.92, 9.791, 3.382], [4.426, 9.205, 9.657], [10.288, 1.893, 2.947], [8.159, 7.328, 9.258], [5.461, 0.877, 3.935], [9.189, 0.704, 7.142], [5.434, 3.618, 7.623], [3.827, 8.203, 2.565], [7.651, 2.905, 5.509], [8.854, 5.275, 4.518], [9.846, 9.709, 9.25], [7.6, 2.218, 8.335], [3.193, 6.672, 0.218], [6.875, 7.165, 3.425], [10.374, 1.889, 9.324], [6.362, 3.251, 0.139], [7.327, 5.322, 1.378], [5.943, 7.701, 0.251], [9.266, 7.992, 3.771], [8.497, 1.842, 0.705], [5.81, 5.787, 5.571], [6.864, 10.156, 8.817], [3.654, 5.584, 8.084], [6.214, 5.758, 9.325], [7.54, 9.433, 5.992], [3.148, 10.354, 4.675], [0.881, 3.785, 4.004], [2.356, 4.739, 2.166], [1.238, 7.141, 2.789]], "Ti": [[0.412, 8.181, 4.306], [6.184, 9.605, 7.159], [3.007, 9.667, 8.429], [10.499, 3.803, 9.243], [0.763, 3.695, 2.043], [3.456, 3.729, 8.224], [5.179, 6.948, 4.428]]}}, "run_times": ["melt and quench on the learned potential PET-MAD-S 1.6 (with VASP's single points, to correct its pressure), 6 runs (97 to 100 atoms): 6,225 to 8,397 s each on 4 vCPUs (AMD EPYC).", "r²SCAN+rVV10 relaxation in VASP, 6 runs (97 to 100 atoms): 377 to 2,276 s each on 16 vCPUs (AMD EPYC, Intel Xeon).", "r²SCAN response to a field in VASP, 4 runs (97 to 100 atoms): 2,141 to 3,053 s each on 16 vCPUs (AMD EPYC).", "r²SCAN+rVV10 force constants in VASP, 4 runs (97 to 100 atoms): 522 to 915 s each on 16 vCPUs (AMD EPYC).", "r²SCAN+rVV10 elastic constants in VASP, 6 runs (97 to 100 atoms): 902 to 2,599 s each on 16 vCPUs (AMD EPYC).", "HSE06 levels in VASP, 4 runs (97 to 100 atoms): 197 to 419 s each on 16 vCPUs (AMD EPYC, Intel Xeon).", "r²SCAN optical spectrum in VASP, 4 runs (97 to 100 atoms): 750 to 1,183 s each on 16 vCPUs (AMD EPYC)."]}